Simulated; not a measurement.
{"formula": "AlF3", "space_group": "R-3c", "property": "Seebeck coefficient against doping and temperature", "of": {"carriers": "holes"}, "method": {"name": "Boltzmann equation at a constant relaxation time, on HSE06's bands with spin–orbit coupling, as our own script fitted them to its levels and r²SCAN's", "program": "The DFT code and BoltzTraP2 26.3.1", "known_error": "In our only tests with gaps over 1 eV in r²SCAN, on three oxides and TiCoSb, whose gaps reach 2.2 eV, it fell short of all 14 measured coefficients, typically by a third."}, "notes": ["BoltzTraP2 interpolated the bands from 93 k-points that symmetry leaves distinct, and misses further points near the edges by about 1 meV.", "Each mass is that of one parabolic band with as many holes and the same conductivity or Seebeck coefficient.", "The values without an axis are for grains of all orientations side by side.", "While one sign of carrier conducts, the coefficient depends on how the relaxation time changes with energy, and not on its length. The second set of values has scattering in proportion to the density of states, which in doped crystals missed measurements by more, nearly always falling short, and sometimes had the wrong sign.", "Doping only moves the Fermi level in the static crystal's bands, which is crude at 10²¹ per cm³. Phonon drag and polarons are left out, and whether the crystal can be so doped or so heated isn't calculated.", "The remaining notes are on the crystal's structure and ground state.", "The gap of a halide in r²SCAN is typically 25 to 35% too narrow, by our tests."], "caution": "Some of these results are doubtful; see the notes after them.", "values": {"net_doping_per_cm3": [1e+18, 1e+19, 1e+20, 1e+21], "seebeck_coefficient_microvolt_per_K": {"300 K": [808, 609, 413, 230], "600 K": [888, 690, 492, 295], "900 K": [917, 719, 520, 322]}, "seebeck_coefficient_with_scattering_by_density_of_states_microvolt_per_K": {"300 K": [708, 510, 316, 156], "600 K": [841, 642, 445, 256], "900 K": [886, 688, 490, 294]}, "seebeck_coefficient_by_axis_microvolt_per_K": {"a": {"300 K": [827, 629, 432, 247], "600 K": [899, 701, 503, 304], "900 K": [923, 725, 526, 327]}, "c": {"300 K": [785, 587, 391, 208], "600 K": [872, 674, 476, 280], "900 K": [907, 709, 510, 312]}}, "conductivity_over_relaxation_time_1e18_per_ohm_m_s": {"300 K": [0.0051, 0.051, 0.51, 5.1], "600 K": [0.005, 0.05, 0.5, 5.0], "900 K": [0.0045, 0.045, 0.45, 4.5]}, "conductivity_over_relaxation_time_by_axis_1e18_per_ohm_m_s": {"a": {"300 K": [0.0041, 0.041, 0.41, 4.3], "600 K": [0.0045, 0.045, 0.45, 4.6], "900 K": [0.0043, 0.043, 0.43, 4.3]}, "c": {"300 K": [0.0071, 0.071, 0.71, 6.7], "600 K": [0.0059, 0.059, 0.59, 5.8], "900 K": [0.0051, 0.051, 0.51, 5.0]}}, "fermi_level_below_the_valence_band_top_eV": {"300 K": [-0.16, -0.1, -0.04, 0.02], "600 K": [-0.4, -0.28, -0.16, -0.03], "900 K": [-0.65, -0.47, -0.29, -0.11]}, "conductivity_mass_in_electron_masses": {"300 K": [5.6, 5.6, 5.6, 5.5], "600 K": [5.6, 5.6, 5.6, 5.7], "900 K": [6.2, 6.2, 6.2, 6.2]}, "seebeck_mass_in_electron_masses": {"300 K": [11, 11, 12, 12], "600 K": [11, 11, 11, 11], "900 K": [8.9, 8.9, 8.9, 8.7]}, "highest_power_factor_over_relaxation_time_1e10_W_per_m_K2_s": {"300 K": 27, "600 K": 43, "900 K": 47}, "doping_at_that_power_factor_per_cm3": {"300 K": 1e+21, "600 K": 1e+21, "900 K": 1e+21}, "seebeck_coefficient_at_that_power_factor_microvolt_per_K": {"300 K": 230, "600 K": 295, "900 K": 322}, "gap_of_these_bands_eV": 10.51}, "structure": {"cell": {"a": 4.883, "c": 12.482}, "sites": [["Al", "6b", 0, 0, 0], ["F", "18e", 0.4134, 0, 0.25]], "relaxed_in": "r²SCAN", "starting_structure": "a measured one from the Crystallography Open Database"}, "ground_state": {"method": "r²SCAN", "program": "dft", "energy_above_hull_meV_per_atom": 0, "magnetic_order": "none"}, "notes_on_the_results": {"notes": ["The holes are so heavy that they may hop rather than move in bands, which the calculation assumes.", "The bands are r²SCAN's, corrected by a fit to HSE06's own levels at 61 k-points. Near the edges the fit misses a point that is left out of it by about 2 meV, on average.", "The bands have a gap of 10.51 eV, against a gap of 9.07 eV in r²SCAN with spin–orbit coupling.", "Within 0.3 eV of their top, the valence bands have maxima at Γ (one valley) and at Γ (one valley, 0.03 eV lower).", "The highest power factor is sought among the dopings of 10¹⁷ to 10²¹ per cm³ that give the coefficient the carriers' own sign, and leave the Fermi level within 0.5 eV of the gap. At 300, 600 and 900 K it is still rising at one of those limits."]}, "run_times": {"this_property": ["r²SCAN+SOC single point with band energies, 2 runs (8 atoms, 5×5×5 k-mesh): 5 s (bands at 49 k-points) and 6 s (bands at 50 k-points) on 16 vCPUs (AMD EPYC).", "r²SCAN+SOC single point with band energies, 2 runs (8 atoms, 5×5×5 k-mesh): 14 s (bands at 13 k-points) and 16 s (bands at 18 k-points) on 4 vCPUs.", "Gaussian-process model of a hybrid's correction to the bands, 3 runs: 2 to 3 s each on 4 vCPUs (AMD EPYC), summing to 7 s.", "HSE06+SOC single point with band energies, 2 runs (8 atoms, 4×4×4 k-mesh, light settings): 1.8 min (bands at 28 k-points) and 7.5 min (bands at 20 k-points) on 16 vCPUs.", "BoltzTraP2, band interpolation and Boltzmann transport (8 atoms, 10 bands, 93 irreducible k-points): 11 s on 4 vCPUs (AMD EPYC).", "BoltzTraP2, band interpolation and search for valleys (8 atoms, 10 bands, 93 irreducible k-points): 4 s on 4 vCPUs (AMD EPYC).", "Together these used 2.6 vCPU-hours."]}}